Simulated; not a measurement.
{"film": "amorphous In–La oxide (In:La = 5:1)", "defect": "one added H", "series": "Added H atoms in amorphous In–La oxide (In:La = 5:1), from site to site", "method": "Plane-wave PAW DFT in our DFT code, at the one k-point (¼, ¼, ¼) and at the film's own fixed lattice. r²SCAN found the structures, with the middle of a smooth cutoff at 330 eV in the searches and then at 540 eV. HSE06, DD-PBE0 and HISS are single points at those structures, at 510 eV. DD-PBE0 has 1/ε∞ = 0.245 of exact exchange, by the film's calculated ε∞, and HISS is a double range-separated hybrid. An even number of electrons was relaxed without spin, and then tested for a lower magnetic state in r²SCAN, but in the hybrids only at saddles with a narrow gap. \"HSE06, relaxed\" is no single point, but has each structure converged again in HSE06. At each charge DFT relaxed starting structures about the site, and for a full shell that stayed there a learned potential proposed more. The lowest form at the site was taken, which needn't be the lowest in the cell. Where hops were searched, it then settled, step by step, into any lower minimum that it reaches with its electrons kept, either over less than 0.2 eV or, if that minimum is no hop away, by a way no higher than its lowest hop. Values are for the settled form unless they say otherwise. H was searched throughout one sphere, of radius 3.5 Å about an O, so its forms lie at different places. At +1 it's a hydroxyl. At −1 it was searched as H⁻ on metal, and separately as a hydroxyl beside two electrons that metals trap within 4.2 Å of the H, and a level takes the lower of those in each method unless it says otherwise. That second search mostly began by drawing two metals together as the O between them made way, or by making room for a lone pair on any Sn, Sb or Ge. It had no learned potential, hops or settling, so how fast its form arises is unknown, and charge 0 wasn't started from it. A hop moves an O or H by over 1.5 Å to another site, or changes what an H is bonded to. It keeps any trapped electrons at every minimum and saddle on its way, and in r²SCAN has a barrier back of at least 0.15 eV. Its barrier is r²SCAN's highest saddle over the start, with no zero-point energy or correction for images. Where it has several, those within 0.1 eV of that one were tested too, and some lower ones, as where its prefactor is large. Its rate adds the waiting time over any of them that lengthens the wait by a quarter or more in some method. An untested one may still be the slowest. A rate is along that one way, and counts no time in any minimum but the start. A hop's end may fall further. A single hop may be undone, so these aren't the activation energies of diffusion. Climbing-image nudged elastic bands (NEBs) ran towards the likeliest neighbouring minima. A saddle was sought at each hump, and any that converged was relaxed down both sides, until saddles, or NEBs with no hump, joined the two ends, or a few rounds had run. The lowest hops found are given, with each sort of end in turn. Rates are from harmonic transition-state theory with quantum modes and no thermal expansion, times Skodje and Truhlar's tunnelling factor for a parabolic barrier. A prefactor is one saddle's rate divided by exp(−barrier/kT), so it includes the zero-point energy, which the barrier leaves out. Every method's rate has r²SCAN's prefactor, in which any other mode within 15 cm⁻¹ of zero counts as 15. The modes are the whole cell's, at the lower cutoff. Structures and charges are r²SCAN's. A metal counts as bonded to O and to H within 2.65 and 2.45 Å for In and 3.2 and 2.9 Å for La. A bond to O is broken or made if it passes that by 0.15 Å on both sides. Coordinates are in Å from the O, the vacant site, the H or the middle of two H.", "film's_making": "The film is modelled by 6 cubic and periodic cells of 150 atoms, with no surface and no hydrogen of their own. They're fully oxidised (In at +3, La at +3), so no cation dopes them, and they have no carriers. A learned potential cooled each from a melt, at 30 K/ps from 1,900 to 700 K, at no pressure. Its cations began mixed at random, and cells so small can't show whether they would separate. r²SCAN relaxed the cells to zero pressure, though a cube keeps a shear stress, mostly of 1 to 2 GPa, and aged them: it put a vacancy (neutral, and +2) or a proton at each O, or a hydride beside each metal atom, relaxed, undid that and relaxed again, and kept forms that were over 0.04 eV lower with no O–O or metal–metal bond. A wider search can still find lower ones. A sputtered or ALD film isn't made so, and its structure may differ.", "known_errors": "A random sample of defects was repeated, across some tens of amorphous oxides of In or Sn with various other cations. At the same structures, 55 r²SCAN barriers differed in VASP by 0.04 eV (root mean square; 5% of their mean). Against the RPA at the same structures, 227 barriers differed by 14% of their mean in r²SCAN, 8% in HSE06, 7% in DD-PBE0 and 18% in HISS (root mean squares). On average r²SCAN's were 7% lower, and HISS's 7% higher. The following tests are of the same methods in amorphous In–Ga–Zn oxides, and not in this film. At 34 sites r²SCAN's search was repeated with twice the effort and another seed. Of their 50 lowest barriers, 37 stayed within 0.05 eV. The rest moved by a median of 24%, and three several-fold, mostly as the defect began in another form. At the full cutoff and with opposite finite differences, 12 hops' r²SCAN prefactors moved by 0.08 of a decade (root mean square; 20%), but the harmonic approximation itself wasn't tested. Converged again in cells eight times as large, in r²SCAN at the lower cutoff, 61 barriers moved by 0.10 eV (root mean square; 12% of their mean), and most where the defect rearranges the film widely. Nine more had saddles whose filled level lay over r²SCAN's conduction edge or within 0.3 eV of it, and at least four of those ionised. Even with their electrons kept at the defect, the nine fell by 25% on average (17% in HSE06 at those structures), and two by over 75%. ", "lab_check": "Nothing that this method gives for defects in this film has been checked against measurements. Against six measured amorphous oxides with Sn or Mg, HSE06's gaps were on average 31% too narrow, and HISS's and DD-PBE0's 12 and 15% off (root mean squares). What follows is of the same method in oxides of In, Ga and Zn alone. We found no measurement of single hops in a film, or of H⁻'s, so only H⁺'s long-range diffusion was tested. For H⁺ in crystalline In₂O₃, HSE06's diffusivity at 450 °C was 6 times the measured one, within our bar of 30 times, but its activation energy was 44% (0.21 eV) too high, which misses our bar of 25%. In amorphous InGaZnO₄, HSE06's diffusivity (a geometric mean of eight cells) was off from four measured ones by a factor of 12 (from the logarithms' root mean square), within the bar of 30, being about 12 times too low at 100 °C and 19 times too high at 400. Its activation energy was 54% (0.44 eV) over the slope through those four, which misses the bar of 25%, and the other methods' were 46 to 68% over. The search was widened after the first comparison, in which HSE06 had a factor of 14 and 61%. The four are from one study, by way of a later paper's figure, of films rich in H whose ratio we took to be 1:1:1, and don't lie on one line: deuterium's slope up to 200 °C is 0.89 eV, and H's from 300 °C is 1.29. In crystalline ZnO, where we set no bar as measured slopes disagree, HSE06's diffusivity at 300 °C was about 85 times two measured ones, which traps may lower. Models of films' anneals and transistors' drift that were built on like calculations have missed their tests against measurements.", "cell": {"atoms": "In50 La10 O90", "side_Å": 12.79, "film's_density_g/cm³": 6.82}, "site": "cell 2, site 135, an O that was chosen at random, apart from its cell's others", "charges": [{"charge": "+1", "start": {"hydrogen_is": "a hydroxyl", "hydrogen": [{"nearest_O_Å": 0.98, "next_O_Å": 1.96, "between_those_O_Å": 2.92, "nearest_O's_metals": "In at 2.08 Å (6 O), La at 2.50 Å (7 O), In at 2.55 Å (7 O)", "Bader_charge_e": 0.58}]}, "search": "31 relaxations at neighbouring places, 62 NEBs and 69 saddles", "hops": [{"hop": "the proton moves to another O", "saddles_on_the_way": 1, "H_moves_Å": [1.04], "film's_change": {"furthest_move": "O by 1.43 Å", "move_over_0.5_Å": "6 O", "bonds_broken": "3 In–O and 1 La–O", "bonds_made": "3 In–O"}, "saddle": {"its_unstable_mode_moves_most": "H", "hydrogen": [{"nearest_O_Å": 1.221, "next_O_Å": 1.28, "between_those_O_Å": 2.49, "nearest_O's_metals": "In at 2.17 Å (5 O), In at 2.26 Å (6 O), La at 2.89 Å (9 O)", "Bader_charge_e": 0.6}], "atoms_within_3.5_Å_of_the_moving_H_xyz": "H 0.00 0.00 0.00; O 0.09 0.33 -1.17; O -0.19 -0.18 1.25; In -0.55 2.31 -0.56; O 2.56 0.20 0.35; O -2.16 1.43 0.47; In 1.42 0.84 2.05; In -2.63 -0.14 -0.72; O -1.97 -2.04 -0.29; In 2.27 0.71 -1.64; O 0.97 2.63 0.77; O 0.92 -2.92 -0.35; In -0.61 -2.50 -1.82; La -0.22 -2.62 1.88; In -1.92 0.69 2.51; In 2.77 -1.99 0.19", "imaginary_wavenumber_cm⁻¹": 1112}, "end": {"hydrogen_is": "a hydroxyl", "hydrogen": [{"nearest_O_Å": 0.968, "next_O_Å": 2.44, "between_those_O_Å": 2.85, "nearest_O's_metals": "In at 2.21 Å (5 O), In at 2.28 Å (6 O), La at 2.69 Å (9 O)", "Bader_charge_e": 0.57}]}, "end_over_the_start_eV": {"r²SCAN": 0.21, "HSE06": 0.09, "DD-PBE0": 0.1, "HISS": -0.03, "HSE06, relaxed": 0.06}, "barrier_eV": {"r²SCAN": 0.53, "HSE06": 0.59, "DD-PBE0": 0.59, "HISS": 0.71}, "barrier's_range_across_methods": {"eV": 0.18, "percent_of_their_mean": 30}, "repeats": [{"method": "r²SCAN in VASP 6.6.1, with its usual PAW potentials (In_d, La, O and H), at 600 eV and at the same k-point and structures. Where a filled level lies within 0.5 eV of the conduction edge, the lower of a singlet and a triplet is taken. A charged cell's PBEsol start warns of BRMIX, as it begins from neutral atoms.", "barrier_eV": 0.49}], "zero-point_change_eV": -0.15, "rates": {"100 °C": {"prefactor_THz": 4500.0, "log10_of_the_rate_per_second": {"r²SCAN": 8.5, "HSE06": 7.7, "DD-PBE0": 7.6, "HISS": 6.0}, "range_in_decades": 2.5, "H's_rate_over_D's": 5.6}, "250 °C": {"prefactor_THz": 1000.0, "log10_of_the_rate_per_second": {"r²SCAN": 9.9, "HSE06": 9.4, "DD-PBE0": 9.3, "HISS": 8.1}, "range_in_decades": 1.8, "H's_rate_over_D's": 3.3}, "400 °C": {"prefactor_THz": 500.0, "log10_of_the_rate_per_second": {"r²SCAN": 10.7, "HSE06": 10.3, "DD-PBE0": 10.3, "HISS": 9.4}, "range_in_decades": 1.4, "H's_rate_over_D's": 2.5}}, "notes": ["At the saddle, relaxing in HSE06 led to another structure, with a move of 0.8 Å, so that has no value."]}, {"hop": "the proton moves to another O", "saddles_on_the_way": 3, "at_the_highest": "H turns on its O", "H_moves_Å": [3.44], "film's_change": {"furthest_move": "O by 0.92 Å", "move_over_0.5_Å": "6 O and 1 In", "bonds_broken": "3 In–O", "bonds_made": "3 In–O"}, "saddle": {"its_unstable_mode_moves_most": "H", "hydrogen": [{"nearest_O_Å": 0.963, "next_O_Å": 2.1, "between_those_O_Å": 2.92, "nearest_O's_metals": "In at 2.06 Å (5 O), La at 2.49 Å (7 O)", "Bader_charge_e": 0.52}], "atoms_within_3.5_Å_of_the_moving_H_xyz": "H 0.00 0.00 0.00; O 0.64 0.01 -0.72; O -1.41 -1.22 0.96; O 0.19 0.77 1.96; In -1.58 1.33 0.87; In 2.11 1.26 0.00; La 0.52 -2.41 -0.16; O -1.44 1.64 -1.32; O -1.28 -1.73 -2.33; O 2.83 -1.52 0.09; In -0.91 -0.75 3.04; In -2.02 0.16 -2.61", "imaginary_wavenumber_cm⁻¹": 204}, "end": {"hydrogen_is": "a hydroxyl", "hydrogen": [{"nearest_O_Å": 1.006, "next_O_Å": 1.6, "between_those_O_Å": 2.5, "nearest_O's_metals": "In at 2.20 Å (6 O), In at 2.23 Å (5 O), In at 2.27 Å (6 O)", "Bader_charge_e": 0.59}]}, "end_over_the_start_eV": {"r²SCAN": 0.48, "HSE06": 0.27, "DD-PBE0": 0.28, "HISS": 0.09, "HSE06, relaxed": 0.25}, "barrier_eV": {"r²SCAN": 0.78, "HSE06": 0.7, "DD-PBE0": 0.7, "HISS": 0.68, "HSE06, relaxed": 0.69}, "barrier's_range_across_methods": {"eV": 0.1, "percent_of_their_mean": 14}, "zero-point_change_eV": 0.01, "rates": {"100 °C": {"prefactor_THz": 2.1, "log10_of_the_rate_per_second": {"r²SCAN": 1.8, "HSE06": 2.9, "DD-PBE0": 2.8, "HISS": 3.1, "HSE06, relaxed": 3.0}, "range_in_decades": 1.3, "H's_rate_over_D's": 1.1}, "250 °C": {"prefactor_THz": 2.4, "log10_of_the_rate_per_second": {"r²SCAN": 4.8, "HSE06": 5.7, "DD-PBE0": 5.6, "HISS": 5.8, "HSE06, relaxed": 5.7}, "range_in_decades": 1.0, "H's_rate_over_D's": 1.1}, "400 °C": {"prefactor_THz": 2.6, "log10_of_the_rate_per_second": {"r²SCAN": 6.6, "HSE06": 7.2, "DD-PBE0": 7.1, "HISS": 7.3, "HSE06, relaxed": 7.3}, "range_in_decades": 0.7, "H's_rate_over_D's": 1.1}}}, {"hop": "the proton moves to another O", "saddles_on_the_way": 1, "H_moves_Å": [1.36], "film's_change": {"furthest_move": "O by 1.38 Å", "move_over_0.5_Å": "9 O and 2 In", "bonds_broken": "3 In–O and 2 La–O", "bonds_made": "6 In–O"}, "saddle": {"its_unstable_mode_moves_most": "H", "hydrogen": [{"nearest_O_Å": 1.182, "next_O_Å": 1.29, "between_those_O_Å": 2.45, "nearest_O's_metals": "In at 2.08 Å (4 O), In at 2.14 Å (5 O), La at 2.88 Å (7 O)", "Bader_charge_e": 0.61}], "atoms_within_3.5_Å_of_the_moving_H_xyz": "H 0.00 0.00 0.00; O -0.69 -0.67 -0.68; O 0.58 0.58 1.01; In -1.87 0.92 -1.32; La 0.73 -1.90 1.50; O -1.17 2.32 -0.06; In -1.04 1.58 2.05; In 0.33 -1.60 -2.32; O 1.82 -2.08 -0.86; O -1.23 -0.88 2.55; O 1.13 1.49 -2.31; In 2.31 1.64 1.37; In 0.41 3.12 -1.16", "imaginary_wavenumber_cm⁻¹": 869}, "end": {"hydrogen_is": "a hydroxyl", "hydrogen": [{"nearest_O_Å": 0.978, "next_O_Å": 2.28, "between_those_O_Å": 3.19, "nearest_O's_metals": "In at 2.17 Å (5 O), In at 2.27 Å (5 O), La at 3.14 Å (7 O), La at 3.18 Å (6 O)", "Bader_charge_e": 0.58}]}, "end_over_the_start_eV": {"r²SCAN": 0.68, "HSE06": 0.56, "DD-PBE0": 0.58, "HISS": 0.46, "HSE06, relaxed": 0.54}, "barrier_eV": {"r²SCAN": 0.88, "HSE06": 0.73, "DD-PBE0": 0.75, "HISS": 0.64, "HSE06, relaxed": 0.7}, "barrier's_range_across_methods": {"eV": 0.24, "percent_of_their_mean": 33}, "zero-point_change_eV": -0.07, "rates": {"100 °C": {"prefactor_THz": 88.0, "log10_of_the_rate_per_second": {"r²SCAN": 2.0, "HSE06": 4.1, "DD-PBE0": 3.8, "HISS": 5.3, "HSE06, relaxed": 4.5}, "range_in_decades": 3.3, "H's_rate_over_D's": 4.6}, "250 °C": {"prefactor_THz": 33.0, "log10_of_the_rate_per_second": {"r²SCAN": 5.0, "HSE06": 6.5, "DD-PBE0": 6.3, "HISS": 7.3, "HSE06, relaxed": 6.8}, "range_in_decades": 2.3, "H's_rate_over_D's": 3.0}, "400 °C": {"prefactor_THz": 19.0, "log10_of_the_rate_per_second": {"r²SCAN": 6.7, "HSE06": 7.8, "DD-PBE0": 7.7, "HISS": 8.5, "HSE06, relaxed": 8.0}, "range_in_decades": 1.8, "H's_rate_over_D's": 2.4}}}]}, {"charge": "−1", "start": {"hydrogen_is": "H on metal", "hydrogen": [{"nearest_O_Å": 2.553, "its_metals": "In at 1.83 Å (5 O), In at 2.12 Å (5 O), La at 2.76 Å (6 O)", "Bader_charge_e": -0.48}]}, "search": "43 relaxations at neighbouring places, 21 NEBs and 30 saddles", "ionising": "It can give electrons to the conduction band, as it becomes a hydroxyl. In r²SCAN the lowest such way found has its top 2.08 eV over the start. That is only an upper bound, and has no rate, since the band lies well over its true edge at this k-point.", "hops": [{"hop": "from H on metal to a hydroxyl", "saddles_on_the_way": 1, "H_moves_Å": [1.52], "film's_change": {"furthest_move": "O by 0.74 Å", "move_over_0.5_Å": "2 O", "bonds_broken": "1 In–O and 1 La–O", "bonds_made": "1 In–O"}, "saddle": {"its_unstable_mode_moves_most": "H", "hydrogen": [{"nearest_O_Å": 1.24, "next_O_Å": 2.9, "between_those_O_Å": 3.17, "nearest_O's_metals": "In at 2.10 Å (4 O), In at 2.19 Å (5 O), In at 2.19 Å (5 O)", "Bader_charge_e": 0.11}], "atoms_within_3.5_Å_of_the_moving_H_xyz": "H 0.00 0.00 0.00; O -1.04 0.45 -0.50; In 1.83 0.15 0.97; In -1.73 0.51 1.58; In -0.11 1.89 -1.86; O 1.40 2.46 -0.63; In -2.32 -0.51 -1.85; O -1.65 -1.91 1.73; O 2.92 -0.12 -1.04; La 0.20 -3.04 0.57; O 0.69 0.36 -3.06; O -1.55 -2.41 -1.53; O 1.49 2.22 1.98; O 2.50 -2.19 0.73; O -1.55 2.68 1.42", "imaginary_wavenumber_cm⁻¹": 1213}, "end": {"hydrogen_is": "a hydroxyl", "hydrogen": [{"nearest_O_Å": 0.98, "next_O_Å": 2.6, "between_those_O_Å": 2.91, "nearest_O's_metals": "In at 2.10 Å (5 O), In at 2.19 Å (5 O), In at 2.27 Å (5 O)", "Bader_charge_e": 0.55}], "trapped_electrons": {"of_the_highest_filled_level": "In with 5 O has 19% (and gains 0.64 e), In with 5 O has 10% (and gains 0.29 e)", "closest_of_those_metals": "In–In at 3.33 Å, against 3.52 in the perfect film"}}, "end_over_the_start_eV": {"r²SCAN": 1.01, "HSE06": 1.05, "DD-PBE0": 1.07, "HISS": 1.42}, "barrier_eV": {"r²SCAN": 1.18, "HSE06": 1.19, "DD-PBE0": 1.2, "HISS": 1.46, "HSE06, relaxed": 1.18}, "barrier's_range_across_methods": {"eV": 0.28, "percent_of_their_mean": 22}, "repeats": [{"method": "r²SCAN in VASP 6.6.1, with its usual PAW potentials (In_d, La, O and H), at 600 eV and at the same k-point and structures. Where a filled level lies within 0.5 eV of the conduction edge, the lower of a singlet and a triplet is taken. A charged cell's PBEsol start warns of BRMIX, as it begins from neutral atoms.", "barrier_eV": 1.18}], "zero-point_change_eV": -0.08, "rates": {"100 °C": {"prefactor_THz": 670.0, "log10_of_the_rate_per_second": {"HSE06": -1.2, "DD-PBE0": -1.4, "HISS": -4.8, "HSE06, relaxed": -1.1}, "range_in_decades": 3.7, "H's_rate_over_D's": 2.3}, "250 °C": {"prefactor_THz": 330.0, "log10_of_the_rate_per_second": {"HSE06": 3.1, "DD-PBE0": 2.9, "HISS": 0.5, "HSE06, relaxed": 3.1}, "range_in_decades": 2.6, "H's_rate_over_D's": 1.8}, "400 °C": {"prefactor_THz": 240.0, "log10_of_the_rate_per_second": {"HSE06": 5.5, "DD-PBE0": 5.4, "HISS": 3.5, "HSE06, relaxed": 5.5}, "range_in_decades": 2.1, "H's_rate_over_D's": 1.7}}, "notes": ["At the saddle, in r²SCAN, the highest filled level lies over the conduction edge or within 0.3 eV of it, so in a larger cell the band may take its electrons.", "At the end, in r²SCAN, the highest filled level lies over the conduction edge or within 0.3 eV of it, so in a larger cell the band may take its electrons.", "At the end, relaxing in HSE06 led to another structure, with a move of 0.5 Å, so that has no value.", "In HISS there is little or no barrier back, so the end wouldn't last."]}, {"hop": "H moves among the metals", "saddles_on_the_way": 2, "H_moves_Å": [3.05], "film's_change": {"furthest_move": "O by 2.85 Å", "move_over_0.5_Å": "6 O", "bonds_broken": "7 In–O and 1 La–O", "bonds_made": "2 In–O and 1 La–O"}, "saddle": {"its_unstable_mode_moves_most": "H", "hydrogen": [{"nearest_O_Å": 2.301, "its_metals": "In at 1.94 Å (6 O), In at 2.32 Å (4 O), La at 2.49 Å (7 O)", "Bader_charge_e": -0.51}], "atoms_within_3.5_Å_of_the_moving_H_xyz": "H 0.00 0.00 0.00; In -0.84 1.04 1.41; O -1.04 1.92 -0.73; In -1.46 0.23 -1.78; La 0.82 -2.24 0.73; O 1.22 0.44 2.14; O -0.98 -1.75 -1.54; O -1.08 -1.37 1.95; In 2.57 1.20 0.84; O 1.25 0.98 -2.84; In 0.58 2.68 -1.77; O -2.90 1.58 1.14", "imaginary_wavenumber_cm⁻¹": 89}, "end": {"hydrogen_is": "H on metal", "hydrogen": [{"nearest_O_Å": 2.469, "its_metals": "In at 1.96 Å (5 O), In at 2.11 Å (5 O), In at 2.33 Å (4 O)", "Bader_charge_e": -0.5}]}, "end_over_the_start_eV": {"r²SCAN": 0.34, "HSE06": 0.12, "DD-PBE0": 0.13, "HISS": 0.0, "HSE06, relaxed": 0.16}, "barrier_eV": {"r²SCAN": 1.4, "HSE06": 1.35, "DD-PBE0": 1.35, "HISS": 1.4, "HSE06, relaxed": 1.37}, "barrier's_range_across_methods": {"eV": 0.05, "percent_of_their_mean": 4}, "zero-point_change_eV": -0.01, "rates": {"100 °C": {"prefactor_THz": 24.0, "log10_of_the_rate_per_second": {"r²SCAN": -5.6, "HSE06": -4.8, "DD-PBE0": -4.8, "HISS": -5.6, "HSE06, relaxed": -5.1}, "range_in_decades": 0.7, "H's_rate_over_D's": 1.2}, "250 °C": {"prefactor_THz": 24.0, "log10_of_the_rate_per_second": {"r²SCAN": -0.1, "HSE06": 0.4, "DD-PBE0": 0.4, "HISS": -0.1, "HSE06, relaxed": 0.2}, "range_in_decades": 0.5, "H's_rate_over_D's": 1.1}, "400 °C": {"prefactor_THz": 24.0, "log10_of_the_rate_per_second": {"r²SCAN": 2.9, "HSE06": 3.3, "DD-PBE0": 3.3, "HISS": 2.9, "HSE06, relaxed": 3.1}, "range_in_decades": 0.4, "H's_rate_over_D's": 1.1}}}]}], "note_on_the_runs": "A run of rough relaxations has up to four, with the time of all and the steps of the longest.", "run_times": ["rough r²SCAN relaxations of a search, in our DFT code, 20 runs (151 atoms): 221 to 1,988 s each on 4 vCPUs (AMD EPYC, Intel Xeon).", "rough r²SCAN bands, with their saddles and descents, in our DFT code, 83 runs (151 atoms): 181 to 8,635 s each on 4 vCPUs (AMD EPYC, Intel Xeon).", "r²SCAN saddle search and single point, in our DFT code, 6 runs (151 atoms): 175 to 691 s each on 8 vCPUs (AMD EPYC, Intel Xeon).", "single points in HSE06, DD-PBE0, HISS, with the search for lower states, in our DFT code, 10 runs (151 atoms): 39 to 92 s each on one H100.", "HSE06 saddle search and single point, in our DFT code, 5 runs (151 atoms): 30 to 68 s each on one H100.", "r²SCAN relaxation and single point, in our DFT code, 5 runs (151 atoms): 175 to 646 s each on 8 vCPUs (AMD EPYC, Intel Xeon).", "HSE06 relaxation and single point, in our DFT code, 5 runs (151 atoms): 26 to 31 s each on one H100.", "the whole cell's rough r²SCAN force constants, by finite differences, in our DFT code, 7 runs (151 atoms): 176 to 226 s each on one H100."]}